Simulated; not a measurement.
{"material": "amorphous Ti₁O₁.₄₅N₀.₃₆ on GaAs", "family": "amorphous insulators on silicon, germanium and other cubic channels", "design": {"channel": "GaAs", "host": "Ti", "guest": null, "share": 0.3, "nitrogen": 0.2}, "what": "one periodic stack of amorphous Ti₁O₁.₄₅N₀.₃₆ and GaAs(001), with two interfaces", "formula": "Ga48Ti48As40N20O78", "method": "A stack is periodic, with two abrupt interfaces on GaAs(001), and has no native oxide, interlayer, hydrogen or fixed charge. Both of the channel's faces end in Ga. The insulator has just enough extra anions to take the electrons of the faces' cut bonds. The insulator was melted and quenched between the faces by the learned potential PET-MAD, with every mass set to 25 u, under restraints that keep the channel whole, its back bonds free of anions, the anions apart and the film unpolarised. Then r²SCAN relaxed it for up to about eight steps at one k-point, with the channel's inner planes held, and lined up the two sides by the potentials at their atoms. The insulator's edges are medians over 6 cells of the glass alone, which PET-MAD quenched and r²SCAN relaxed. They are from PBE0 with 1/ε∞ of exact exchange, in one snapshot of PET-MAD's zero-point and 300 K vibrations. The channel's edges are HSE06's at r²SCAN's lattice, with the valence edge raised as spin–orbit coupling raises r²SCAN's. The code is our DFT code, but for the channel's lattice and spin–orbit shift and the glass's ε∞, which are VASP's.", "check_against_measurements": {"summary": "This method failed its check, against internal photoemission from one group on 12 channels and photoemission from seven groups on silicon. Between channels, a change in the insulator's conduction edge over the channel's valence edge was 0.68 eV off (root mean square), where 0.5 was allowed and predicting no change gives 0.70. A change of insulator was 0.69 eV off for electrons, against 0.64, and 0.87 for holes, against 0.92. Without silica, both were about twice as far off as predicting no change. Against internal photoemission, the conduction edges of insulators other than silica lay 0.5 eV too low on silicon, on average, and 0.5 eV too high on germanium. Barriers for holes were 0.7 eV too high on average, and Al₂O₃'s and HfO₂'s on silicon 0.9 to 2.3 eV too high. Nine of the alloy channels weren't compared, SiGe among them. The channel's gap, which the barrier for electrons subtracts, is unchecked, as are the density, the permittivity and the bonds.", "properties": {}}, "caveats": ["The potential feels no long-range field, and it sets where the ions near the interface end up, and so the interface's dipole. Melting eight pairs again in r²SCAN moved their mean barriers by up to 0.7 eV, and the standard errors leave that out.", "A stack has a gap if r²SCAN gives it over 0.3 eV at its one k-point. The others are averaged in, and the mean is unsound if they are the majority.", "By our own rule, a cell is partly crystallised if its cations' strongest Bragg peak is over half a perfect crystal's. Glassy ones have 0.15 to 0.4 of it, and some lie between.", "The hybrid's gaps of these glasses can miss those of real films by about 2 eV either way. Silica's is 9.9 eV against a measured 8.9 (Afanas'ev and Stesmans, 2000)."], "this_stack": {"electron_barrier_ev": 0.725, "hole_barrier_ev": 1.481, "r2scan_gap_at_one_k_point_ev": 1.485}, "mean_of_all_stacks": {"electron_barrier_ev": 0.37, "hole_barrier_ev": 1.835, "percent_with_a_gap": 100.0}, "partly_crystallised": false, "strongest_bragg_peak_of_the_cations": 0.204, "mean_atom_of_the_channel_faces": {"bonds_to_insulator_anions": 1.875, "bonds_to_insulator_cations": 0.188, "bonds_along_the_face": 0.0, "share_with_under_four_bonds": 0.125}, "largest_force_left_ev_angstrom": 2.347, "quench_ps": 14.1, "structure_from_learned_potential": {"lattice_angstrom": [[11.336, 0.0, 0.0], [0.0, 11.336, 0.0], [0.0, 0.0, 31.722]], "sites_fractional": [["Ga", 0.9781, 0.9788, 0.4428], ["Ga", 0.2539, 0.2647, 0.4369], ["Ga", 0.9986, 0.531, 0.4501], ["Ga", 0.2236, 0.7131, 0.4507], ["Ga", 0.528, 0.027, 0.4535], ["Ga", 0.7097, 0.2245, 0.4339], ["Ga", 0.4766, 0.4592, 0.4522], ["Ga", 0.765, 0.7709, 0.4396], ["As", 0.1124, 0.3883, 0.4021], ["As", 0.3786, 0.1193, 0.4033], ["As", 0.1294, 0.8701, 0.4042], ["As", 0.3798, 0.6193, 0.4084], ["As", 0.6145, 0.3794, 0.3966], ["As", 0.8762, 0.1279, 0.401], ["As", 0.6231, 0.8883, 0.401], ["As", 0.8761, 0.6307, 0.3984], ["Ga", 0.0022, 0.2554, 0.357], ["Ga", 0.2506, 0.9991, 0.3585], ["Ga", 0.004, 0.7543, 0.3563], ["Ga", 0.2511, 0.5023, 0.359], ["Ga", 0.4943, 0.244, 0.3555], ["Ga", 0.7512, 0.0006, 0.3556], ["Ga", 0.4998, 0.7511, 0.3598], ["Ga", 0.7503, 0.5021, 0.3559], ["As", 0.125, 0.125, 0.3127], ["As", 0.375, 0.375, 0.3127], ["As", 0.125, 0.625, 0.3127], ["As", 0.375, 0.875, 0.3127], ["As", 0.625, 0.125, 0.3127], ["As", 0.875, 0.375, 0.3127], ["As", 0.625, 0.625, 0.3127], ["As", 0.875, 0.875, 0.3127], ["Ga", 0.0, 0.0, 0.268], ["Ga", 0.25, 0.25, 0.268], ["Ga", 0.0, 0.5, 0.268], ["Ga", 0.25, 0.75, 0.268], ["Ga", 0.5, 0.0, 0.268], ["Ga", 0.75, 0.25, 0.268], ["Ga", 0.5, 0.5, 0.268], ["Ga", 0.75, 0.75, 0.268], ["As", 0.125, 0.375, 0.2234], ["As", 0.375, 0.125, 0.2234], ["As", 0.125, 0.875, 0.2234], ["As", 0.375, 0.625, 0.2234], ["As", 0.625, 0.375, 0.2234], ["As", 0.875, 0.125, 0.2234], ["As", 0.625, 0.875, 0.2234], ["As", 0.875, 0.625, 0.2234], ["Ga", 0.0, 0.25, 0.1787], ["Ga", 0.25, 0.0, 0.1787], ["Ga", 0.0, 0.75, 0.1787], ["Ga", 0.25, 0.5, 0.1787], ["Ga", 0.5, 0.25, 0.1787], ["Ga", 0.75, 0.0, 0.1787], ["Ga", 0.5, 0.75, 0.1787], ["Ga", 0.75, 0.5, 0.1787], ["As", 0.125, 0.125, 0.134], ["As", 0.375, 0.375, 0.134], ["As", 0.125, 0.625, 0.134], ["As", 0.375, 0.875, 0.134], ["As", 0.625, 0.125, 0.134], ["As", 0.875, 0.375, 0.134], ["As", 0.625, 0.625, 0.134], ["As", 0.875, 0.875, 0.134], ["Ga", 0.0044, 0.9994, 0.0918], ["Ga", 0.2453, 0.2573, 0.0882], ["Ga", 0.0014, 0.4968, 0.0899], ["Ga", 0.2525, 0.7433, 0.0903], ["Ga", 0.5018, 0.0036, 0.0909], ["Ga", 0.7543, 0.2448, 0.0875], ["Ga", 0.4954, 0.5019, 0.0878], ["Ga", 0.7449, 0.7531, 0.0899], ["As", 0.1256, 0.3849, 0.0406], ["As", 0.3723, 0.1234, 0.0458], ["As", 0.1175, 0.8629, 0.05], ["As", 0.3658, 0.6235, 0.0398], ["As", 0.6255, 0.3779, 0.0431], ["As", 0.8916, 0.1186, 0.0439], ["As", 0.6303, 0.8902, 0.0454], ["As", 0.8656, 0.6172, 0.0496], ["Ga", 0.9917, 0.2629, 0.9972], ["Ga", 0.2577, 0.9697, 0.0094], ["Ga", 0.9813, 0.7451, 0.0055], ["Ga", 0.197, 0.5518, 0.9919], ["Ga", 0.4934, 0.2545, 0.0043], ["Ga", 0.7987, 0.9666, 0.9999], ["Ga", 0.4914, 0.7692, 0.0068], ["Ga", 0.7636, 0.4906, 0.9985], ["Ti", 0.7327, 0.7156, 0.9414], ["N", 0.7241, 0.0771, 0.7853], ["O", 0.2151, 0.5042, 0.9352], ["O", 0.8608, 0.8823, 0.4658], ["O", 0.9559, 0.6198, 0.6825], ["Ti", 0.1277, 0.5796, 0.7766], ["O", 0.9423, 0.346, 0.7973], ["O", 0.2634, 0.917, 0.8139], ["Ti", 0.7226, 0.3658, 0.6962], ["O", 0.8615, 0.3616, 0.9845], ["Ti", 0.5361, 0.3436, 0.8339], ["O", 0.7888, 0.0764, 0.9559], ["Ti", 0.8919, 0.4023, 0.926], ["O", 0.7991, 0.2276, 0.7191], ["O", 0.2267, 0.7138, 0.5853], ["O", 0.6925, 0.879, 0.9229], ["O", 0.7923, 0.5581, 0.8303], ["O", 0.888, 0.9595, 0.7543], ["O", 0.981, 0.7896, 0.537], ["O", 0.4944, 0.7653, 0.5586], ["Ti", 0.454, 0.8104, 0.6172], ["Ti", 0.1465, 0.3676, 0.9123], ["Ti", 0.3669, 0.9478, 0.6835], ["Ti", 0.155, 0.1164, 0.9236], ["O", 0.0441, 0.8748, 0.6389], ["O", 0.106, 0.4749, 0.7346], ["O", 0.8518, 0.8197, 0.9788], ["N", 0.5028, 0.9031, 0.4919], ["O", 0.3062, 0.3109, 0.7098], ["O", 0.1287, 0.4209, 0.6278], ["O", 0.0159, 0.4827, 0.8998], ["O", 0.7058, 0.0047, 0.8606], ["O", 0.932, 0.7, 0.8919], ["N", 0.0848, 0.6633, 0.9712], ["O", 0.7564, 0.29, 0.6432], ["Ti", 0.3256, 0.1112, 0.6003], ["O", 0.9865, 0.8595, 0.8282], ["O", 0.5505, 0.1886, 0.8639], ["Ti", 0.4256, 0.412, 0.7268], ["O", 0.0111, 0.1874, 0.6272], ["Ti", 0.3637, 0.8932, 0.5251], ["O", 0.0814, 0.3632, 0.5361], ["O", 0.2847, 0.4391, 0.5649], ["N", 0.7826, 0.4832, 0.7381], ["N", 0.5338, 0.9057, 0.8153], ["O", 0.9531, 0.1059, 0.822], ["Ti", 0.0811, 0.6403, 0.9134], ["O", 0.6722, 0.6888, 0.886], ["N", 0.1056, 0.6273, 0.4794], ["O", 0.5556, 0.7026, 0.645], ["O", 0.7699, 0.816, 0.8234], ["Ti", 0.0384, 0.2336, 0.8143], ["O", 0.3868, 0.5228, 0.6249], ["O", 0.2658, 0.7715, 0.5047], ["N", 0.6095, 0.1621, 0.4739], ["O", 0.4507, 0.0993, 0.7882], ["O", 0.3294, 0.0603, 0.9044], ["Ti", 0.6513, 0.8425, 0.6748], ["O", 0.4212, 0.3808, 0.7865], ["O", 0.9142, 0.3667, 0.5861], ["O", 0.5738, 0.4261, 0.6062], ["N", 0.4256, 0.2675, 0.5447], ["Ti", 0.2267, 0.5613, 0.6091], ["N", 0.1996, 0.1876, 0.5675], ["N", 0.8814, 0.4792, 0.4885], ["O", 0.9034, 0.0012, 0.5777], ["Ti", 0.8497, 0.9784, 0.808], ["O", 0.1339, 0.3054, 0.8557], ["Ti", 0.8915, 0.9163, 0.5291], ["Ti", 0.903, 0.9525, 0.6322], ["Ti", 0.2753, 0.3517, 0.8173], ["O", 0.7938, 0.3674, 0.8858], ["O", 0.0644, 0.5785, 0.5665], ["Ti", 0.3125, 0.6969, 0.7047], ["O", 0.6716, 0.3398, 0.8003], ["N", 0.1077, 0.0149, 0.8838], ["O", 0.1658, 0.7501, 0.8837], ["Ti", 0.8975, 0.7166, 0.8365], ["Ti", 0.1895, 0.8866, 0.6173], ["N", 0.5926, 0.4343, 0.4947], ["Ti", 0.6843, 0.0345, 0.9181], ["Ti", 0.3891, 0.9469, 0.7818], ["N", 0.0343, 0.2695, 0.9384], ["O", 0.2632, 0.2551, 0.9256], ["O", 0.5316, 0.0588, 0.9381], ["O", 0.3909, 0.8399, 0.7314], ["Ti", 0.4227, 0.3683, 0.595], ["O", 0.7333, 0.884, 0.5381], ["N", 0.4196, 0.5698, 0.7059], ["O", 0.3711, 0.3153, 0.8609], ["O", 0.9939, 0.6354, 0.7993], ["Ti", 0.8013, 0.4297, 0.7929], ["Ti", 0.7305, 0.5303, 0.5051], ["O", 0.389, 0.2426, 0.6274], ["O", 0.3763, 0.8764, 0.9798], ["Ti", 0.1364, 0.8876, 0.852], ["Ti", 0.9587, 0.469, 0.5433], ["Ti", 0.6304, 0.8439, 0.8584], ["O", 0.1849, 0.2096, 0.4861], ["O", 0.1679, 0.9432, 0.562], ["Ti", 0.5327, 0.5364, 0.658], ["N", 0.2552, 0.0287, 0.6434], ["O", 0.1897, 0.2361, 0.7836], ["Ti", 0.1184, 0.7041, 0.5333], ["Ti", 0.8008, 0.6056, 0.6996], ["O", 0.2902, 0.0142, 0.4972], ["O", 0.0103, 0.0247, 0.4987], ["O", 0.6059, 0.7002, 0.9732], ["O", 0.4847, 0.2843, 0.9493], ["Ti", 0.4199, 0.2066, 0.9058], ["N", 0.5628, 0.4626, 0.868], ["O", 0.3427, 0.3722, 0.4705], ["O", 0.6882, 0.6881, 0.4857], ["N", 0.7799, 0.546, 0.9413], ["O", 0.6591, 0.9698, 0.7096], ["Ti", 0.9415, 0.2169, 0.6793], ["O", 0.718, 0.5198, 0.6593], ["N", 0.314, 0.807, 0.6541], ["O", 0.0701, 0.1805, 0.7114], ["O", 0.1604, 0.045, 0.9733], ["O", 0.4806, 0.8442, 0.8921], ["O", 0.209, 0.6915, 0.7486], ["N", 0.5072, 0.9282, 0.6515], ["O", 0.9462, 0.3791, 0.6791], ["Ti", 0.5875, 0.0684, 0.8171], ["Ti", 0.0577, 0.4983, 0.6807], ["O", 0.3922, 0.9604, 0.5788], ["Ti", 0.7381, 0.3766, 0.5969], ["O", 0.3042, 0.0475, 0.7302], ["Ti", 0.5764, 0.2769, 0.5173], ["Ti", 0.2229, 0.1857, 0.7277], ["Ti", 0.7042, 0.5197, 0.8806], ["O", 0.7762, 0.5217, 0.5595], ["Ti", 0.7758, 0.059, 0.7298], ["Ti", 0.1581, 0.0706, 0.5227], ["Ti", 0.2674, 0.3145, 0.5261], ["Ti", 0.421, 0.9427, 0.9272], ["O", 0.196, 0.6031, 0.6645], ["O", 0.8731, 0.0579, 0.6742], ["O", 0.2204, 0.4989, 0.815], ["N", 0.5584, 0.3857, 0.6955], ["O", 0.7757, 0.8565, 0.6391], ["O", 0.7089, 0.7296, 0.7117], ["Ti", 0.0726, 0.2985, 0.5942], ["O", 0.6951, 0.2733, 0.5563], ["Ti", 0.6066, 0.8051, 0.5208]]}, "structure_after_r2scan": {"lattice_angstrom": [[11.336, 0.0, 0.0], [0.0, 11.336, 0.0], [0.0, 0.0, 31.722]], "sites_fractional": [["Ga", 0.9786, 0.9746, 0.4438], ["Ga", 0.2551, 0.2591, 0.4376], ["Ga", 0.9982, 0.5214, 0.4497], ["Ga", 0.2247, 0.7087, 0.4524], ["Ga", 0.5295, 0.0165, 0.4528], ["Ga", 0.711, 0.2221, 0.4338], ["Ga", 0.4782, 0.4501, 0.4521], ["Ga", 0.7666, 0.765, 0.4411], ["As", 0.1139, 0.3824, 0.4024], ["As", 0.3797, 0.1154, 0.4035], ["As", 0.1308, 0.8668, 0.4055], ["As", 0.38, 0.6157, 0.4095], ["As", 0.615, 0.3762, 0.396], ["As", 0.8774, 0.1243, 0.4016], ["As", 0.6258, 0.8815, 0.4011], ["As", 0.8772, 0.6278, 0.3988], ["Ga", 0.001, 0.2529, 0.357], ["Ga", 0.2492, 0.9974, 0.3588], ["Ga", 0.004, 0.7539, 0.3569], ["Ga", 0.2509, 0.5012, 0.3595], ["Ga", 0.4931, 0.2421, 0.3555], ["Ga", 0.7509, 0.9993, 0.356], ["Ga", 0.4981, 0.7481, 0.3601], ["Ga", 0.7502, 0.5018, 0.3561], ["As", 0.125, 0.125, 0.3127], ["As", 0.375, 0.375, 0.3127], ["As", 0.125, 0.625, 0.3127], ["As", 0.375, 0.875, 0.3127], ["As", 0.625, 0.125, 0.3127], ["As", 0.875, 0.375, 0.3127], ["As", 0.625, 0.625, 0.3127], ["As", 0.875, 0.875, 0.3127], ["Ga", 0.0, 0.0, 0.268], ["Ga", 0.25, 0.25, 0.268], ["Ga", 0.0, 0.5, 0.268], ["Ga", 0.25, 0.75, 0.268], ["Ga", 0.5, 0.0, 0.268], ["Ga", 0.75, 0.25, 0.268], ["Ga", 0.5, 0.5, 0.268], ["Ga", 0.75, 0.75, 0.268], ["As", 0.125, 0.375, 0.2234], ["As", 0.375, 0.125, 0.2234], ["As", 0.125, 0.875, 0.2234], ["As", 0.375, 0.625, 0.2234], ["As", 0.625, 0.375, 0.2234], ["As", 0.875, 0.125, 0.2234], ["As", 0.625, 0.875, 0.2234], ["As", 0.875, 0.625, 0.2234], ["Ga", 0.0, 0.25, 0.1787], ["Ga", 0.25, 0.0, 0.1787], ["Ga", 0.0, 0.75, 0.1787], ["Ga", 0.25, 0.5, 0.1787], ["Ga", 0.5, 0.25, 0.1787], ["Ga", 0.75, 0.0, 0.1787], ["Ga", 0.5, 0.75, 0.1787], ["Ga", 0.75, 0.5, 0.1787], ["As", 0.125, 0.125, 0.134], ["As", 0.375, 0.375, 0.134], ["As", 0.125, 0.625, 0.134], ["As", 0.375, 0.875, 0.134], ["As", 0.625, 0.125, 0.134], ["As", 0.875, 0.375, 0.134], ["As", 0.625, 0.625, 0.134], ["As", 0.875, 0.875, 0.134], ["Ga", 0.0029, 0.0003, 0.091], ["Ga", 0.2485, 0.2542, 0.0884], ["Ga", 0.0014, 0.4977, 0.0901], ["Ga", 0.2512, 0.7452, 0.0903], ["Ga", 0.5004, 0.004, 0.0903], ["Ga", 0.7547, 0.2448, 0.0874], ["Ga", 0.4968, 0.5011, 0.0884], ["Ga", 0.7442, 0.7538, 0.0898], ["As", 0.1304, 0.3861, 0.0425], ["As", 0.3701, 0.1193, 0.0438], ["As", 0.1166, 0.8643, 0.0489], ["As", 0.3677, 0.6237, 0.0416], ["As", 0.6289, 0.3799, 0.0434], ["As", 0.8884, 0.1173, 0.0421], ["As", 0.6291, 0.889, 0.0448], ["As", 0.8674, 0.6202, 0.0495], ["Ga", 0.0004, 0.2624, 0.9997], ["Ga", 0.2586, 0.9632, 0.006], ["Ga", 0.9815, 0.7471, 0.0041], ["Ga", 0.2046, 0.5509, 0.9945], ["Ga", 0.5016, 0.2492, 0.006], ["Ga", 0.7897, 0.9676, 0.9973], ["Ga", 0.491, 0.7669, 0.0063], ["Ga", 0.7708, 0.49, 0.9987], ["Ti", 0.7307, 0.7178, 0.9421], ["N", 0.7249, 0.0552, 0.7822], ["O", 0.2391, 0.5033, 0.9396], ["O", 0.8612, 0.8786, 0.4666], ["O", 0.9651, 0.6032, 0.6875], ["Ti", 0.1453, 0.5517, 0.7799], ["O", 0.9679, 0.3298, 0.8083], ["O", 0.2656, 0.9086, 0.815], ["Ti", 0.7452, 0.343, 0.6986], ["O", 0.8761, 0.3661, 0.9863], ["Ti", 0.5594, 0.3226, 0.84], ["O", 0.7625, 0.0747, 0.9536], ["Ti", 0.9147, 0.4085, 0.9287], ["O", 0.8188, 0.206, 0.7204], ["O", 0.2192, 0.6839, 0.587], ["O", 0.6847, 0.8732, 0.9199], ["O", 0.8105, 0.5447, 0.833], ["O", 0.8885, 0.9306, 0.7526], ["O", 0.9901, 0.7895, 0.5362], ["O", 0.5004, 0.7499, 0.5591], ["Ti", 0.4667, 0.7826, 0.6186], ["Ti", 0.1695, 0.366, 0.917], ["Ti", 0.3744, 0.9229, 0.6834], ["Ti", 0.165, 0.1163, 0.9198], ["O", 0.0495, 0.8481, 0.6378], ["O", 0.1109, 0.4506, 0.7382], ["O", 0.8502, 0.8213, 0.977], ["N", 0.5042, 0.8946, 0.4923], ["O", 0.3251, 0.2932, 0.7188], ["O", 0.1279, 0.4167, 0.6284], ["O", 0.0437, 0.4813, 0.9027], ["O", 0.7168, 0.9834, 0.8577], ["O", 0.9543, 0.6908, 0.8917], ["N", 0.0885, 0.6587, 0.9723], ["O", 0.7606, 0.2718, 0.6445], ["Ti", 0.3221, 0.086, 0.6012], ["O", 0.9944, 0.851, 0.8294], ["O", 0.5781, 0.1576, 0.8707], ["Ti", 0.449, 0.3937, 0.7334], ["O", 0.0307, 0.1777, 0.6289], ["Ti", 0.3638, 0.8854, 0.526], ["O", 0.0867, 0.3538, 0.5358], ["O", 0.2881, 0.4185, 0.5702], ["N", 0.8023, 0.4599, 0.7436], ["N", 0.5381, 0.888, 0.8152], ["O", 0.95, 0.0911, 0.8136], ["Ti", 0.1013, 0.6455, 0.9151], ["O", 0.68, 0.677, 0.8863], ["N", 0.1062, 0.6174, 0.4786], ["O", 0.569, 0.6783, 0.646], ["O", 0.7791, 0.7948, 0.8231], ["Ti", 0.0528, 0.2042, 0.8244], ["O", 0.3991, 0.5, 0.6292], ["O", 0.2668, 0.7601, 0.5073], ["N", 0.6086, 0.1545, 0.4721], ["O", 0.452, 0.0844, 0.7926], ["O", 0.323, 0.0473, 0.8978], ["Ti", 0.6625, 0.8187, 0.6759], ["O", 0.4476, 0.363, 0.7928], ["O", 0.9176, 0.3412, 0.5854], ["O", 0.5824, 0.4039, 0.6099], ["N", 0.4306, 0.2579, 0.5444], ["Ti", 0.2442, 0.5402, 0.6153], ["N", 0.204, 0.1763, 0.5675], ["N", 0.8766, 0.4659, 0.4864], ["O", 0.9107, 0.9896, 0.58], ["Ti", 0.8507, 0.9586, 0.8066], ["O", 0.1645, 0.2904, 0.8632], ["Ti", 0.8947, 0.911, 0.5297], ["Ti", 0.9109, 0.9302, 0.6325], ["Ti", 0.2945, 0.3228, 0.8212], ["O", 0.8194, 0.3656, 0.889], ["O", 0.0308, 0.5718, 0.562], ["Ti", 0.3282, 0.6718, 0.7072], ["O", 0.6962, 0.315, 0.8075], ["N", 0.0988, 0.0428, 0.8746], ["O", 0.1793, 0.7783, 0.8918], ["Ti", 0.9129, 0.701, 0.837], ["Ti", 0.1955, 0.8601, 0.6174], ["N", 0.5949, 0.4208, 0.4946], ["Ti", 0.6655, 0.0375, 0.9129], ["Ti", 0.3942, 0.9315, 0.7831], ["N", 0.0532, 0.2703, 0.9419], ["O", 0.2851, 0.2432, 0.9331], ["O", 0.5118, 0.029, 0.9357], ["O", 0.3962, 0.8194, 0.7326], ["Ti", 0.4299, 0.3449, 0.597], ["O", 0.7365, 0.8754, 0.5393], ["N", 0.4399, 0.5479, 0.7096], ["O", 0.3957, 0.2811, 0.8633], ["O", 0.0179, 0.6205, 0.8036], ["Ti", 0.8232, 0.4086, 0.7989], ["Ti", 0.7289, 0.5187, 0.5052], ["O", 0.3914, 0.2181, 0.6278], ["O", 0.3717, 0.8609, 0.9782], ["Ti", 0.1377, 0.8964, 0.8528], ["Ti", 0.9519, 0.4476, 0.5412], ["Ti", 0.6405, 0.8269, 0.8586], ["O", 0.1895, 0.2005, 0.487], ["O", 0.1856, 0.9354, 0.5646], ["Ti", 0.5513, 0.5105, 0.6616], ["N", 0.2589, 0.0007, 0.6449], ["O", 0.1989, 0.2083, 0.7908], ["Ti", 0.1139, 0.6857, 0.5335], ["Ti", 0.811, 0.5859, 0.7054], ["O", 0.2911, 0.0025, 0.4963], ["O", 0.0122, 0.0203, 0.5], ["O", 0.6056, 0.6945, 0.9735], ["O", 0.5138, 0.2558, 0.9507], ["Ti", 0.428, 0.1793, 0.9105], ["N", 0.581, 0.4415, 0.8744], ["O", 0.3432, 0.3672, 0.4713], ["O", 0.6903, 0.6788, 0.4868], ["N", 0.7928, 0.5483, 0.9424], ["O", 0.668, 0.9539, 0.7059], ["Ti", 0.9634, 0.196, 0.6807], ["O", 0.7305, 0.5017, 0.6647], ["N", 0.3247, 0.7801, 0.6539], ["O", 0.0931, 0.1653, 0.7126], ["O", 0.1659, 0.0219, 0.9645], ["O", 0.476, 0.8244, 0.8917], ["O", 0.232, 0.6602, 0.7528], ["N", 0.5143, 0.9032, 0.6522], ["O", 0.9518, 0.3599, 0.6809], ["Ti", 0.5948, 0.0492, 0.817], ["Ti", 0.0638, 0.4808, 0.6842], ["O", 0.4053, 0.9519, 0.5782], ["Ti", 0.7434, 0.3498, 0.5961], ["O", 0.3192, 0.029, 0.7307], ["Ti", 0.5792, 0.2635, 0.5168], ["Ti", 0.2397, 0.1674, 0.734], ["Ti", 0.7208, 0.5108, 0.8836], ["O", 0.774, 0.4956, 0.5593], ["Ti", 0.7867, 0.0365, 0.728], ["Ti", 0.1623, 0.0629, 0.5227], ["Ti", 0.2729, 0.3048, 0.5268], ["Ti", 0.3988, 0.9135, 0.9213], ["O", 0.21, 0.5786, 0.6712], ["O", 0.8919, 0.04, 0.674], ["O", 0.2412, 0.471, 0.8171], ["N", 0.5774, 0.3638, 0.7003], ["O", 0.7845, 0.8326, 0.6395], ["O", 0.7169, 0.7108, 0.7151], ["Ti", 0.0802, 0.2905, 0.5935], ["O", 0.6968, 0.2486, 0.5562], ["Ti", 0.6093, 0.7979, 0.5214]]}, "definitions": "The barrier for holes is the channel's valence edge less the insulator's, and that for electrons is the insulator's conduction edge less the channel's. By our own rule, the glass's valence edge passes over one filled level for every 20 anions, which in oxides usually puts it 0.2 to 0.7 eV under the highest, and with nitrogen can put it further. Its conduction edge passes over up to as many empty levels that are spread over fewer than ten atoms.", "run_times": ["r²SCAN and HSE06 on the channel's crystal in our DFT code (8 atoms): 46 s on 16 vCPUs (Intel Xeon).", "melt, quench and vibrations of the glass with PET-MAD, 6 runs (107 atoms): 2,569 to 3,257 s each on 4 vCPUs (AMD EPYC).", "r²SCAN relaxation of the glass in our DFT code, 6 runs (107 atoms): 249 to 757 s each on 16 vCPUs (AMD EPYC).", "levels of the glass in our DFT code, once with HSE06 and twice with dielectric-dependent PBE0, 6 runs (107 atoms): 299 to 1,063 s each on 16 vCPUs (AMD EPYC, Intel Xeon).", "melt and quench of the insulator on the channel with PET-MAD, 10 runs (234 atoms): 559 to 3,916 s each on 16 vCPUs (AMD EPYC, Intel Xeon).", "r²SCAN relaxation of the stack in our DFT code, 10 runs (234 atoms): 244 to 543 s each on 16 vCPUs (AMD EPYC)."]}